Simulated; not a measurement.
{"fragment": "Ta((CH3)3CNH2)(NH)", "formula": "TaC4H12N2", "face": "ε-TaN(10-11)", "about": "Part of a network of reactions for the thermal atomic layer deposition of TaN on itself. The slab was cut from the crystal at rev-vdW-DF2's lattice (a = 5.210, c = 2.913 Å), and is 9.2 Å thick, with its lowest 58% of atoms held and N outermost. In rev-vdW-DF2 it had the lowest surface energy of 12 endings with the film's own formula, of 4 low-index faces that aren't polar, each in its smallest cell. In rev-vdW-DF2's tests of this slab with Cl, CO and an adatom, a finer k-mesh than the energies' moved an energy of adsorption by up to 0.02 eV (0.7%), a wider cell (where the site was the same) by 0.006 eV (0.3%), and more held layers by 0.03 eV (1.1%), where the percentages are of those energies' mean size. Vibrations are taken on a rigid slab, so by the reduced mass the stretch of a bond to one of its N, other than H's, can be a quarter or more too low. The film is taken to be this form of the crystal, though it may grow in another, or be amorphous.", "method": "Plane-wave PAW DFT. rev-vdW-DF2 made the structures and vibrations, from starts that learned potentials proposed, and r²SCAN+rVV10, optB88-vdW and RPBE are single points on those structures. optB88-vdW is close kin to rev-vdW-DF2, so their agreement shows little, and RPBE has no dispersion, so it binds large fragments too weakly. A star marks what is adsorbed. Each fragment is alone in its cell on a clean face, where a film that grows is crowded and rough. Energies are electronic, with no zero-point energy unless they say so. The slab is Ta48N48, with its lowest 56 atoms held, in a cell of 1.12 nm² by 27.5 Å, with a dipole correction. Its k-mesh is 2×2 shifted for structures and 3×3 shifted for energies, which are extrapolated from a Gaussian smearing of 0.2 eV. Each energy had a search for lower electronic states. rev-vdW-DF2's also tested for a magnet, and the other methods have spin only where it found one. Free molecules and solids were relaxed in rev-vdW-DF2 too, in cells and meshes of their own, and each method has one cutoff for them and the slab. Atoms count as bonded within 1.22 times the sum of their covalent radii plus 0.1 Å, and hollows of different stacking aren't told apart. Wavenumbers are with the slab held still, so by the reduced mass the stretch of a bond to one of its atoms is too low, by up to about half where that atom is much the lighter.", "search": "The learned potential PET-MAD relaxed 112 starts, which were made by docking it at random sites. It then tried 96 changes to the lowest. Another learned potential relaxed 144 more starts. DFT relaxed 5 of the proposed structures.", "known_errors": ["Against 9 binding energies of H, O and small molecules on Ru, Rh and Ir, derived from measurements, the mean absolute error was 0.33 eV (29% of the mean size) in rev-vdW-DF2, 0.49 (43%) in r²SCAN+rVV10, 0.33 (29%) in optB88-vdW and 0.29 (25%) in RPBE. In rev-vdW-DF2, all of them were too strong. RPBE's error is mostly that of NH₃ and two alkanes, which it binds too weakly or not at all. In rev-vdW-DF2, 7 differences between them of over 0.2 eV (0.61 on average) were 25% off, and 100% had the right sign. So rev-vdW-DF2 missed our pass mark (0.2 eV and 25%, with differences under 50% off and 85% right in sign). Trends between faces are barely tested. No measured case had a halogen, a precursor or a large ligand, or was on Mo or a compound.", "In all 26 whole reactions that were checked against tabulated enthalpies (of metal halides, carbonyls and RuO₄), all four methods put the way from the gaseous precursor to the film too far uphill, by a mean 1.6 to 1.9 eV a molecule (47% to 57% of the mean size). Their spread doesn't show this error, and how it's shared among the steps is unknown.", "A random 75 early fragments were searched again, about three times as hard and from another seed. In rev-vdW-DF2 that found a state over 0.1 eV lower (3% of a mean formation energy) in 6 of them, by at most 0.8 eV. The larger ones among them had had about 50 to 65 starts on PET-MAD, where later ones have 112."], "formation_energy_eV": {"reaction": "Ta(solid) + 4 CH4(g) + 2 NH3(g) → Ta((CH3)3CNH2)(NH)* + 5 H2(g)", "rev-vdW-DF2": 0.3, "r²SCAN+rVV10": 0.43, "optB88-vdW": 0.06, "RPBE": 2.39, "range": "2.33 eV, 293% of their mean size (0.37 eV without RPBE)", "signs": "agree"}, "in_rev-vdW-DF2": {"bonded": "Ta to 1 N and 4 Ta; N to 2 Ta", "bonds_to_the_slab_Å": {"Ta1–N(s)": [2.1], "Ta1–Ta(s)": [2.69, 2.88, 3.27, 3.28], "N18–Ta(s)": [2.17, 2.33]}, "own_bonds_Å": {"C2–C6": 1.53, "C6–C7": 1.53, "C6–C11": 1.53, "Ta1–N15": 2.27, "C6–N15": 1.5, "Ta1–N18": 2.02}, "bader_charge_e": -0.06, "bader_charges_e": {"Ta1": 1.03, "C2": 0.01, "C6": 0.32, "C7": 0.02, "C11": 0.0, "N15": -1.07, "N18": -1.49}, "work_function_eV": {"clean": 4.28, "with_it": 2.97}, "d_band_centre_of_the_bonded_atoms_when_clean_eV": 0.9, "largest_move_of_a_slab_atom_Å": 0.17, "wavenumbers_cm-1": "29 40 59 87 105 111 120 173 219 233 263 281 288 328 365 404 435 439 528 541 576 670 716 737 887 908 915 933 990 1007 1098 1111 1193 1246 1294 1355 1359 1385 1423 1428 1429 1449 1455 1460 1535 2917 2925 2931 2984 2990 2996 3007 3012 3022 3109 3316 3333", "poses_and_their_eV_above_it_on_the_structures_mesh": [["Ta to 1 N and 4 Ta; N to 2 Ta", 0.0], ["Ta to 2 N and 4 Ta; N to 1 Ta", 0.34], ["Ta to 2 N and 4 Ta; N to 1 Ta", 0.39]], "structure_Å": "Ta1 0.00 0.00 1.23; C2 3.81 1.17 3.58; H3 4.36 0.22 3.63; H4 4.07 1.77 4.47; H5 4.17 1.72 2.69; C6 2.30 0.94 3.51; C7 1.80 0.18 4.73; H8 0.73 -0.03 4.65; H9 1.97 0.77 5.64; H10 2.34 -0.78 4.85; C11 1.56 2.27 3.36; H12 1.80 2.93 4.21; H13 1.84 2.80 2.43; H14 0.47 2.12 3.34; N15 1.99 0.10 2.30; H16 2.54 0.43 1.48; H17 2.35 -0.86 2.44; N18 -1.42 1.40 0.92; H19 -2.12 1.73 1.60; Ta(s) 0.85 0.27 -1.31; Ta(s) -2.59 0.25 -0.74; Ta(s) -0.47 2.76 -0.48; Ta(s) -0.52 -2.24 -0.50; N(s) 1.24 -1.29 0.14"}, "run_times": ["a search for a fragment's poses with the learned potential PET-MAD (115 atoms): 1,128 s on 16 vCPUs (Intel Xeon).", "relaxations with a learned potential, and not DFT (115 atoms): 63 s on one shared H100.", "rev-vdW-DF2 relaxation of a slab, 6 runs (96 to 115 atoms): 72 to 2,905 s each on 16 vCPUs (AMD EPYC, Intel Xeon).", "rev-vdW-DF2 single point on a slab, with a search for lower electronic states, 2 runs (96 atoms): 88 to 674 s each on 16 vCPUs (AMD EPYC, Intel Xeon).", "r²SCAN+rVV10 single point on a slab, with a search for lower electronic states, 2 runs (96 to 115 atoms): 280 to 554 s each on 16 vCPUs (AMD EPYC).", "optB88-vdW single point on a slab, with a search for lower electronic states, 2 runs (96 to 115 atoms): 127 to 130 s each on 16 vCPUs (AMD EPYC, Intel Xeon).", "RPBE single point on a slab, with a search for lower electronic states, 2 runs (96 to 115 atoms): 103 to 155 s each on 16 vCPUs (AMD EPYC, Intel Xeon).", "a run of the DFT code that needed more memory (115 atoms): 340 s on 16 vCPUs (AMD EPYC).", "rev-vdW-DF2 single point on a slab, with a search for lower electronic states (115 atoms): 507 s on 32 vCPUs (AMD EPYC).", "rev-vdW-DF2 force constants of an adsorbate by finite differences in the DFT code, 4 runs (115 atoms): 780 to 1,232 s each on 16 vCPUs (AMD EPYC)."]}